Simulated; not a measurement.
{"formula": "Na3SnCl6", "space_group": "R3", "property": "magnetic ordering temperature, exchange couplings and magnons", "method": {"name": "r²SCAN+rVV10 fit to collinear orders' energies, with a classical Monte Carlo", "program": "The DFT code and UppASD 6.0.2", "known_error": "Our tests had too few crystals with such spins to give its error."}, "notes": ["The couplings are from the energies of collinear orders, with the relaxed crystal held. 10 runs were made, in cells of up to 40 atoms. The k-meshes have 24 to 49 points.", "The magnons are from linear spin-wave theory without anisotropy.", "The Curie–Weiss temperature is much rougher than an ordering temperature, and can have the wrong sign where couplings compete.", "A coupling's neighbours are the number of such pairs that an atom of its first site has, on average.", "With the same couplings, quantum spins S would have mean-field and Curie–Weiss temperatures (S + 1)/S times as large as these classical ones.", "The values leave out spin–orbit coupling.", "The remaining notes are on the crystal's structure and ground state.", "r²SCAN+rVV10 can choose the wrong magnetic order, or give one to a crystal that really has none."], "caution": "Some of these results are doubtful; see the notes after them.", "structure": {"cell": {"a": 6.886, "c": 18.411}, "sites": [["Na", "3a", 0, 0, 0], ["Na", "3a", 0, 0, 0.1988], ["Na", "3a", 0, 0, 0.4922], ["Sn", "3a", 0, 0, 0.6901], ["Cl", "9b", 0.0325, 0.34, 0.7648], ["Cl", "9b", 0.0373, 0.6695, 0.2676]], "relaxed_in": "r²SCAN+rVV10", "starting_structure": "a calculated one from the Alexandria database"}, "values": {"neel_temperature_K": 12, "mean_field_temperature_K": 17, "curie_weiss_temperature_K": -17, "model_keeps_the_order": true, "magnon_bandwidth_meV": 8.8, "fastest_magnon_speed_km_per_s": 8.2, "slowest_magnon_speed_km_per_s": 3.8, "mean_spins_with_what_they_induce_μB": {"Sn": 1.0}, "chief_couplings": [{"pair": "Sn–Sn", "distance_Å": 7.31, "neighbours": 6, "spins": "opposed", "J_meV": -0.74}]}, "ground_state": {"method": "r²SCAN+rVV10", "program": "dft", "energy_above_hull_meV_per_atom": 74, "magnetic_order": "antiferromagnetic"}, "notes_on_the_results": {"notes": ["No d or f shell in it has a moment of over 0.25 μB, so the model takes the atoms with the largest moments for its spins. Such moments needn't act as rigid spins, so its temperatures may be far off.", "They are fitted to E = −Σ J e·e over pairs of unit vectors, so a positive J favours parallel spins. There are 2 couplings, out to 7.3 Å, which take in those of longer bonds. Of the couplings, 1 is too small to tell from none, and taken as none. The fit misses the energies by 0.05 meV per spin, where those energies span 4.5 meV per spin. So large a misfit could hide weak couplings that matter, so the results are rough.", "All of one atom's couplings add up to: Sn +4.41 meV. In such a sum each counts as positive where it favours this order. In the model, parallel spins lie 4.4 meV per spin above this order, with the structure held.", "In the model this order is stable against every small turn, so no spiral, canting or other order lies lower.", "The remaining notes are on the crystal's structure and ground state.", "In r²SCAN+rVV10, a gap as narrow as this crystal's is often half the real one, or less.", "By the formula's charges, its Sn has a partly filled s shell, so in the real crystal those ions may split into two valences, and have no moments. In our tests the lowest forms of BaBiO₃, SrBiO₃ and BiO₂ had two Bi sites and no moments."]}, "run_times": {"this_property": ["r²SCAN+rVV10 single point, 10 runs (spin-polarised): from 7 s (20 atoms, 49 k-points) to 32 s (40 atoms, 24 k-points) on 16 vCPUs, summing to 3.2 min.", "UppASD, classical Heisenberg Monte Carlo temperature scan with the model's ground state and spin waves (2 spins and 6 couplings per cell, supercells of some thousands of spins): 16 s on 16 vCPUs (Intel Xeon).", "Together these used 55 vCPU-minutes."]}}